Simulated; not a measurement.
{"formula": "Sc5MoRu6", "space_group": "Immm", "property": "electric field gradients and quadrupole couplings", "method": {"name": "r²SCAN", "program": "dft", "known_error": "In our tests on 74 crystals, 83 quadrupole couplings of various elements lay typically 10% from the measured ones, and within 25% four times in five, though small ones can be far off."}, "caution": "Some of these results are doubtful; see the notes after them.", "values": {"sites": null}, "structure": {"cell": {"a": 4.49, "b": 6.364, "c": 13.42}, "sites": [["Sc", "2a", 0, 0, 0], ["Sc", "4i", 0, 0, 0.3311], ["Sc", "4j", 0.5, 0, 0.1659], ["Mo", "2d", 0.5, 0, 0.5], ["Ru", "4h", 0, 0.2354, 0.5], ["Ru", "8l", 0, 0.2576, 0.1602]], "relaxed_in": "r²SCAN", "starting_structure": "a calculated one from the Alexandria database"}, "ground_state": {"method": "r²SCAN", "program": "dft", "energy_above_hull_meV_per_atom": 0, "magnetic_order": "none"}, "notes_on_the_results": {"notes": ["The gradients are for atoms at rest. Vzz is the tensor's principal value of largest size, in 10²¹ V/m², and η its asymmetry. C_Q is the size of eQVzz/h, for ⁴⁵Sc, which has spin 7/2 and Q = −220 mb (Stone, IAEA, INDC(NDS)-0833, 2021). A site's number counts its element's sites in the structure's order. None is given as a value, since a gradient at Sc didn't settle.", "At Sc1, Vzz = +0.85 along a and η = 0.63, so ⁴⁵Sc has C_Q = 4.54 MHz and its highest NQR line at 0.932 MHz. A coarser mesh of k-points changes it by 7%.", "The gradient at Sc2 didn't settle, since its Vzz of about −0.35 changes by 0.10 on a coarser mesh of k-points.", "The gradient at Sc3 didn't settle, since its Vzz of about −0.09 changes by 0.11 on a coarser mesh of k-points.", "Vzz at other sites: Mo −1.13, Ru1 +1.57 (with η = 0.96, so of unsure sign), Ru2 +0.40. Vzz at Mo is unsure, since it changes much with the k-points.", "At another element's site that isn't called unsure, a coarser mesh of k-points may change the gradient by up to a quarter, or by 0.04 × 10²¹ V/m² where it is small."]}, "run_times": {"this_property": ["r²SCAN single point with electric field gradients, 2 runs (12 atoms): 8 s (480 k-points) and 15 s (960 k-points) on 16 vCPUs (AMD EPYC)."]}}